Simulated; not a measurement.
{"formula": "Pt2TeSe3", "space_group": "C2/m", "property": "electronic permittivity and Born charges", "method": {"name": "HSE06 perturbation theory, with the ions held, on the structure from r²SCAN+rVV10", "program": "dft", "known_error": "In our tests of HSE06 on 19 crystals without moments, the electronic permittivity was typically 2% from the measured one, and at worst 35% too low."}, "notes": ["The structure's stability wasn't tested in HSE06.", "The remaining notes are on the crystal's structure and ground state.", "Without spin–orbit coupling, a narrow gap in r²SCAN+rVV10 of a compound of Sb, Te, Hg or Tl can be too wide as well as too narrow."], "caution": "Some of these results are doubtful; see the notes after them.", "structure": {"cell": {"a": 15.853, "b": 3.764, "c": 13, "beta": 131.43}, "sites": [["Pt", "4i", 0.2456, 0, 0.1201], ["Pt", "4i", 0.253, 0, 0.6249], ["Te", "4i", 0.1233, 0, 0.1916], ["Se", "4i", 0.1472, 0, 0.7079], ["Se", "4i", 0.362, 0, 0.5468], ["Se", "4i", 0.3615, 0, 0.0506]], "relaxed_in": "r²SCAN+rVV10", "starting_structure": "a calculated one from the Alexandria database"}, "values": {"electronic_permittivity": null, "refractive_index": null, "principal_refractive_indices": null, "birefringence": null, "reflectance_below_the_gap": null, "electronic_polarisability_Å3_per_formula_unit": null, "electronic_permittivity_tensor": null, "born_charges_e": null}, "ground_state": {"method": "r²SCAN+rVV10", "program": "dft", "energy_above_hull_meV_per_atom": 34, "magnetic_order": "none"}, "notes_on_the_results": {"notes": ["Those differ slightly, which adds to the error of any difference between the runs, and can by itself fail a check.", "The numbers that follow are only as calculated, and are too unsure to count as results. The response to a field didn't converge with the k-points of our usual mesh, and no finer one was run.", "Electronic permittivity ε∞, with the ions held: 16.44 along b, and from 7.67 to 16.26 in the plane of a and c, with a mean of 13.46. Well below the gap and above the vibrations, the mean gives a refractive index of 3.668, and the birefringence is 1.286. Light that passes straight through the layers has indices of 4.032 and 4.055, which differ by 0.023.", "Born charges in e, as means over directions: Pt1 +1.65 (principal values −0.28, +2.38 and +2.84), Pt2 +1.46 (principal values −0.14, +2.10 and +2.41), Te 0.00 (principal values −0.39, −0.12 and +0.51), Se1 −0.77 (principal values −1.37, −1.23 and +0.27), Se2 −1.24 (principal values −1.90, −1.59 and −0.24), Se3 −1.08 (principal values −1.69, −1.55 and −0.01).", "Where the gap without exact exchange is narrow or closed, as it is here, HSE06's electronic permittivity can be far off.", "Spin–orbit coupling more than halves the gap in r²SCAN+rVV10, so these values, which leave it out, may be far off."]}, "run_times": {"this_property": ["HSE06 single point (12 atoms, 36 k-points): 63 s on 16 vCPUs (Intel Xeon).", "HSE06 DFPT permittivity and Born charges with their ground state (12 atoms, 36 k-points): 24 min on 32 vCPUs (Intel Xeon).", "r²SCAN DFPT permittivity and Born charges with their ground state (12 atoms, 36 k-points): 4.5 min on 16 vCPUs (Intel Xeon).", "r²SCAN DFPT permittivity and Born charges with their ground state (12 atoms, 120 k-points, further k-points of its own for the field's response): 5.9 min on 16 vCPUs (Intel Xeon).", "Together these used 16 vCPU-hours."]}}